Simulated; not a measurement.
{"formula": "Sr2InSbTe5", "space_group": "Cmc2_1", "property": "Mössbauer parameters", "of": {"nucleus": "121Sb"}, "method": {"name": "r²SCAN+rVV10", "program": "dft", "known_error": "In our tests its isomer shifts missed 16 measured ones by 0.5 mm/s on average, and its quadrupole couplings missed 83 measured ones of various elements, three of them Sb's, by 10% in the median."}, "notes": ["The parameters are for atoms at rest. Velocities are for the γ ray of 37.13 keV. The coupling is eQVzz, for the ground level's tabulated quadrupole moment Q of −543 mb (Stone, IAEA, INDC(NDS)-0833, 2021).", "The isomer shift is against InSb, from the density at the nucleus by a straight line that is fitted to the measured shifts of 16 sites. In our tests that line put InSb itself at +0.47 mm/s, and not at zero. How well it ranks similar crystals hasn't been tested.", "Spin–orbit coupling is left out, which can move the gradients at and beside In, Sb and Te. In our tests it moved some heavy elements' by next to nothing, and Bi's in Bi₂Se₃ by over half.", "The remaining notes are on the crystal's structure and ground state.", "Without spin–orbit coupling, a narrow gap in r²SCAN+rVV10 of a compound of Sb, Te, Hg or Tl can be too wide as well as too narrow."], "values": {"sites": {"Sb": {"isomer_shift_mm_per_s": -6.48, "quadrupole_coupling_mm_per_s": 3.41, "Vzz_1e21_V_per_m2": -7.78, "asymmetry": 0.07, "Vzz_axis": "at 14° to its shortest bond (to Te)"}}}, "structure": {"cell": {"a": 4.462, "b": 19.882, "c": 13.772}, "sites": [["Sr", "4a", 0, 0.1114, 0], ["Sr", "4a", 0, 0.1277, 0.3703], ["In", "4a", 0, 0.4361, 0.2382], ["Sb", "4a", 0, 0.216, 0.6605], ["Te", "4a", 0, 0.048, 0.6178], ["Te", "4a", 0, 0.2799, 0.0119], ["Te", "4a", 0, 0.3056, 0.3228], ["Te", "4a", 0, 0.3594, 0.6824], ["Te", "4a", 0, 0.4959, 0.9115]], "relaxed_in": "r²SCAN+rVV10", "starting_structure": "a calculated one from the Alexandria database"}, "ground_state": {"method": "r²SCAN+rVV10", "program": "dft", "energy_above_hull_meV_per_atom": 17, "magnetic_order": "none"}, "notes_on_the_results": {"notes": ["By Löwdin's projections, Sb's valence shell holds 1.93 s and 2.64 p electrons, of which the p orbital along the axis of Vzz holds 0.90 electrons, and the two across it 0.87 each on average. These counts move charge from anions to cations, so they compare only between sites with like neighbours, and to about 0.03 electron. In our tests an imbalance of under 0.2 electron followed the gradient poorly. In a few test crystals an s electron was worth about −19 mm/s of shift, and a p electron +1."]}, "run_times": {"this_property": ["r²SCAN+rVV10 single point with electric field gradients (18 atoms, 80 k-points): 32 s on 16 vCPUs (AMD EPYC).", "r²SCAN+rVV10 single point (18 atoms, 80 k-points): 55 s on 16 vCPUs (AMD EPYC).", "Together these used 23 vCPU-minutes."]}}